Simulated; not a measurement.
{"pair": "Si–Ag", "atomic_numbers": [14, 47], "series": ["Short-range repulsion between Si and another atom", "Short-range repulsion between Ag and another atom"], "about": "The energy of two neutral atoms as they're pushed together, over that of the separate atoms in the same method. It sets how an ion scatters and slows in plasma etching, sputtering and implantation. Each value is that of the lowest electronic state found with the nuclei at rest. A real collision can be too fast to stay in that state, and can eject electrons, and in a solid the neighbours change the last few eV.", "method": "All-electron calculations in PySCF, spin-unrestricted, with scalar relativity (spin-free X2C), Gaussian nuclei, density fitting and no spin–orbit coupling. The basis is Dyall's uncontracted all-electron triple-zeta one, to which we added even-tempered diffuse functions, and d and f functions in its gaps. It has no counterpoise correction. Of the functionals, r²SCAN is the main one, and only ωB97M-V has a term for dispersion.", "search": "At each distance r²SCAN searched the spins and the numbers of filled σ, π, δ and φ orbitals, in the like double-zeta basis, with real orbitals and the symmetry C2v. It moved one electron at a time, tried the neighbouring distances' configurations and orbitals, and tried opposite spins on the two atoms. The other methods ranked up to twelve of its configurations within 2 eV of its lowest, in that basis. Its own lowest few and each of theirs were then run in the triple-zeta basis, where each method gives its lowest. They all start from r²SCAN's orbitals, so they can miss a state that it puts higher or lacks, as where Hartree–Fock would part the two spins further, or slide into another of the same symmetry. No solution's stability was tested, so one may be a saddle point, and too high. For each free atom, up to eight within 2 eV were run in every method. A d-block atom was also run from every high-spin filling of its s and d orbitals, and of their hybrids. Under about 100 eV, Hartree–Fock then made a like search of its own for the pair, and gives the lower of its two results. MP2 and CCSD(T) weren't run on that search's states.", "correlated_methods": "CCSD(T) is unrestricted MP2 in the triple-zeta basis, plus the difference between CCSD(T) and MP2 in the double-zeta one, without its highest empty orbitals. For the pair it's the lowest over the configurations that are lowest in r²SCAN, ωB97M-V or MP2. A run with an amplitude over 0.6 has broken down, and isn't counted, for the pair or for an atom. CCSD(T) also needs the same Hartree–Fock determinant in both bases. So under 100 eV it isn't given where a jump in the difference between their MP2 correlation energies suggests otherwise, as at about 0.2% of points. MP2 and CCSD(T) correlate the outer 31 of the 61 electrons, and are given only at distances where a gap still lies between those and the rest. In MP2 tests of four heavy pairs that freeze shallow shells, that raised the repulsion by up to 4% at 20 to 110 eV, and by up to 16% at a few eV.", "formulas": "ZBL, Kr–C and Molière aren't calculations of this pair. They're the general screened Coulomb formulas that simulators of sputtering and implantation use, with the last two on Firsov's screening length, as in SDTrimSP's manual (Mutzke et al., report IPP 2019-02).", "numerical_checks": "A sample of 89 pairs was searched again, about twice as widely. Atoms with open d shells are the hardest to search, and there is one such atom in 39 of those pairs, and two in 14. Of the sample's 1845 distances, the second search was over 0.05 eV lower at 5 (at worst by 0.08 eV, for Mg–La at 2.2 Å, or 4% of its energy of 2.11 eV), and the first at 4 (at worst by 0.12 eV, for Br–Zr at 2 Å, or 7.1% of its energy of -1.67 eV). At 24 test geometries of 12 pairs, a much finer grid, exact integrals on the same density, and dropping fewer nearly dependent functions each moved r²SCAN's repulsion by at most 0.004 eV, and at most 0.7%.", "lab_check": "This sort of pair hasn't been checked against measurements, which we have only for pairs of noble gases. Pairs of noble gases missed our check against 26 curves of 14 pairs, which were fitted to the scattering of fast beams between 1954 and 1974, and mostly come from one review (Leonas, Sov. Phys. Usp. 15, 266 (1973)). At the middles of those curves, from 0.4 to 78 eV, r²SCAN's closest approach is off by a mean 5.4% (the mark was 5%, the signed mean is +3.7% and the worst 13%), CCSD(T)'s by 5.4% and the ZBL formula's by 9.7%. In its changes between pairs, of a mean 0.61 Å, r²SCAN is off by 21% (the mark was a third), with the right sign in 219 of the 222 over 0.1 Å.", "doubts": ["Some of these results are doubtful; see the notes after them."], "free_atoms_in_r²SCAN": {"Si": {"spin": 2, "highest_filled_level_eV": -4.9}, "Ag": {"spin": 1, "highest_filled_level_eV": -4.94}}, "energies_eV": [{"distance_Å": 0.2, "r²SCAN": 11685.9, "LDA": 11666.4, "PBE0": 11682.1, "ωB97M-V": 11686.7, "Hartree–Fock": 11696.4, "MP2": 11691.5, "CCSD(T)": 11692.2, "ZBL": 11686.2, "Kr–C": 11456.1, "Molière": 11139.3}, {"distance_Å": 0.25, "r²SCAN": 7176.1, "LDA": 7159.8, "PBE0": 7173.3, "ωB97M-V": 7176.8, "Hartree–Fock": 7184.6, "MP2": 7179.7, "CCSD(T)": 7180.3, "ZBL": 7200.5, "Kr–C": 7114.4, "Molière": 7076.5}, {"distance_Å": 0.3, "r²SCAN": 4746.4, "LDA": 4731.6, "PBE0": 4744.0, "ωB97M-V": 4747.0, "Hartree–Fock": 4754.8, "MP2": 4749.2, "CCSD(T)": 4749.9, "ZBL": 4696.3, "Kr–C": 4675.8, "Molière": 4801.7}, {"distance_Å": 0.35, "r²SCAN": 3308.2, "LDA": 3295.3, "PBE0": 3306.4, "ωB97M-V": 3308.9, "Hartree–Fock": 3317.1, "MP2": 3311.3, "CCSD(T)": 3312.0, "ZBL": 3195.1, "Kr–C": 3199.1, "Molière": 3410.5}, {"distance_Å": 0.4, "r²SCAN": 2337.6, "LDA": 2327.6, "PBE0": 2336.2, "ωB97M-V": 2338.1, "Hartree–Fock": 2343.6, "MP2": 2339.2, "CCSD(T)": 2339.6, "ZBL": 2246.7, "Kr–C": 2256.7, "Molière": 2502.3}, {"distance_Å": 0.45, "r²SCAN": 1673.5, "LDA": 1665.3, "PBE0": 1672.4, "ωB97M-V": 1673.8, "Hartree–Fock": 1677.8, "MP2": 1673.9, "CCSD(T)": 1674.3, "ZBL": 1622.4, "Kr–C": 1631.3, "Molière": 1879.7}, {"distance_Å": 0.5, "r²SCAN": 1226.9, "LDA": 1220.0, "PBE0": 1226.3, "ωB97M-V": 1227.3, "Hartree–Fock": 1230.9, "MP2": 1227.1, "CCSD(T)": 1227.5, "ZBL": 1197.5, "Kr–C": 1203.3, "Molière": 1436.8}, {"distance_Å": 0.6, "r²SCAN": 703.2, "LDA": 697.7, "PBE0": 702.8, "ωB97M-V": 703.6, "Hartree–Fock": 706.8, "MP2": 703.3, "CCSD(T)": 703.7, "ZBL": 686.7, "Kr–C": 687.6, "Molière": 871.1}, {"distance_Å": 0.7, "r²SCAN": 430.3, "LDA": 425.8, "PBE0": 430.0, "ωB97M-V": 430.6, "Hartree–Fock": 433.5, "MP2": 430.5, "CCSD(T)": 430.7, "ZBL": 414.9, "Kr–C": 413.5, "Molière": 546.2}, {"distance_Å": 0.8, "r²SCAN": 271.9, "LDA": 268.0, "PBE0": 271.8, "ωB97M-V": 272.4, "Hartree–Fock": 275.4, "MP2": 272.4, "CCSD(T)": 272.6, "ZBL": 260.5, "Kr–C": 258.5, "Molière": 350.4}, {"distance_Å": 0.9, "r²SCAN": 166.5, "LDA": 163.8, "PBE0": 166.7, "ωB97M-V": 167.3, "Hartree–Fock": 169.7, "MP2": 166.6, "CCSD(T)": 167.2, "ZBL": 168.6, "Kr–C": 166.5, "Molière": 228.6}, {"distance_Å": 1.0, "r²SCAN": 101.5, "LDA": 99.43, "PBE0": 101.8, "ωB97M-V": 102.2, "Hartree–Fock": 103.8, "MP2": 101.4, "CCSD(T)": 101.9, "ZBL": 111.7, "Kr–C": 109.7, "Molière": 151.0}, {"distance_Å": 1.1, "r²SCAN": 62.4, "LDA": 60.87, "PBE0": 62.81, "ωB97M-V": 63.09, "Hartree–Fock": 64.41, "MP2": 62.31, "CCSD(T)": 62.8, "ZBL": 75.61, "Kr–C": 73.56, "Molière": 100.8}, {"distance_Å": 1.2, "r²SCAN": 38.81, "LDA": 37.59, "PBE0": 39.26, "ωB97M-V": 39.47, "Hartree–Fock": 40.69, "MP2": 38.72, "CCSD(T)": 39.19, "ZBL": 52.09, "Kr–C": 50.01, "Molière": 67.83}, {"distance_Å": 1.3, "r²SCAN": 24.27, "LDA": 23.18, "PBE0": 24.73, "ωB97M-V": 24.9, "Hartree–Fock": 26.14, "MP2": 24.18, "CCSD(T)": 24.66, "ZBL": 36.47, "Kr–C": 34.36, "Molière": 45.97}, {"distance_Å": 1.4, "r²SCAN": 15.07, "LDA": 13.88, "PBE0": 15.53, "ωB97M-V": 15.67, "Hartree–Fock": 16.98, "MP2": 14.9, "CCSD(T)": 15.34, "ZBL": 25.91, "Kr–C": 23.82, "Molière": 31.34}, {"distance_Å": 1.5, "r²SCAN": 9.115, "LDA": 7.846, "PBE0": 9.525, "ωB97M-V": 9.535, "Hartree–Fock": 11.07, "MP2": 8.782, "CCSD(T)": 9.334, "ZBL": 18.67, "Kr–C": 16.62, "Molière": 21.48}, {"distance_Å": 1.6, "r²SCAN": 5.071, "LDA": 3.884, "PBE0": 5.473, "ωB97M-V": 5.481, "Hartree–Fock": 7.158, "MP2": 4.77, "CCSD(T)": 5.314, "ZBL": 13.62, "Kr–C": 11.67, "Molière": 14.78}, {"distance_Å": 1.8, "r²SCAN": 0.614, "LDA": -0.418, "PBE0": 0.982, "ωB97M-V": 0.983, "Hartree–Fock": 2.73, "MP2": 0.421, "CCSD(T)": 0.852, "ZBL": 7.494, "Kr–C": 5.831, "Molière": 7.084}, {"distance_Å": 2.0, "r²SCAN": -1.257, "LDA": -2.149, "PBE0": -0.944, "ωB97M-V": -0.955, "Hartree–Fock": 0.668, "MP2": -1.31, "CCSD(T)": -1.035, "ZBL": 4.288, "Kr–C": 2.955, "Molière": 3.437}, {"distance_Å": 2.2, "r²SCAN": -1.909, "LDA": -2.683, "PBE0": -1.659, "ωB97M-V": -1.685, "Hartree–Fock": -0.251, "MP2": -1.834, "CCSD(T)": -1.699, "ZBL": 2.533, "Kr–C": 1.514, "Molière": 1.684}], "closest_approach": {"about": "The turning point of a head-on collision with that energy in the centre-of-mass frame, by interpolating each method's energies.", "values": [{"energy_eV": 1, "distance_Å": {"r²SCAN": 1.773, "LDA": 1.712, "PBE0": 1.799, "ωB97M-V": 1.799, "Hartree–Fock": 1.956, "MP2": 1.76, "CCSD(T)": 1.789, "ZBL": 2.578, "Kr–C": 2.325, "Molière": 2.348}, "formulas'_errors_in_%_of_r²SCAN's_distance": {"ZBL": 45.4, "Kr–C": 31.1, "Molière": 32.4}, "of_the_methods_but_Hartree–Fock": {"spread_in_%_of_r²SCAN's_distance": 4.9, "against_ZBL": "all stop the atoms closer together"}}, {"energy_eV": 3, "distance_Å": {"r²SCAN": 1.673, "LDA": 1.63, "PBE0": 1.689, "ωB97M-V": 1.689, "Hartree–Fock": 1.782, "MP2": 1.662, "CCSD(T)": 1.683, "ZBL": 2.135, "Kr–C": 1.996, "Molière": 2.038}, "formulas'_errors_in_%_of_r²SCAN's_distance": {"ZBL": 27.6, "Kr–C": 19.3, "Molière": 21.8}, "of_the_methods_but_Hartree–Fock": {"spread_in_%_of_r²SCAN's_distance": 3.6, "against_ZBL": "all stop the atoms closer together"}}, {"energy_eV": 10, "distance_Å": {"r²SCAN": 1.482, "LDA": 1.459, "PBE0": 1.49, "ωB97M-V": 1.491, "Hartree–Fock": 1.524, "MP2": 1.476, "CCSD(T)": 1.487, "ZBL": 1.702, "Kr–C": 1.644, "Molière": 1.706}, "formulas'_errors_in_%_of_r²SCAN's_distance": {"ZBL": 14.8, "Kr–C": 10.9, "Molière": 15.1}, "of_the_methods_but_Hartree–Fock": {"spread_in_%_of_r²SCAN's_distance": 2.1, "against_ZBL": "all stop the atoms closer together"}}, {"energy_eV": 30, "distance_Å": {"r²SCAN": 1.255, "LDA": 1.247, "PBE0": 1.258, "ωB97M-V": 1.259, "Hartree–Fock": 1.269, "MP2": 1.254, "CCSD(T)": 1.258, "ZBL": 1.357, "Kr–C": 1.337, "Molière": 1.412}, "formulas'_errors_in_%_of_r²SCAN's_distance": {"ZBL": 8.1, "Kr–C": 6.5, "Molière": 12.5}, "of_the_methods_but_Hartree–Fock": {"spread_in_%_of_r²SCAN's_distance": 1.0, "against_ZBL": "all stop the atoms closer together"}}, {"energy_eV": 100, "distance_Å": {"r²SCAN": 1.003, "LDA": 0.999, "PBE0": 1.004, "ωB97M-V": 1.004, "Hartree–Fock": 1.008, "MP2": 1.003, "CCSD(T)": 1.004, "ZBL": 1.028, "Kr–C": 1.023, "Molière": 1.102}, "formulas'_errors_in_%_of_r²SCAN's_distance": {"ZBL": 2.5, "Kr–C": 2.0, "Molière": 9.9}, "of_the_methods_but_Hartree–Fock": {"spread_in_%_of_r²SCAN's_distance": 0.6, "against_ZBL": "all stop the atoms closer together"}}, {"energy_eV": 300, "distance_Å": {"r²SCAN": 0.779, "LDA": 0.776, "PBE0": 0.779, "ωB97M-V": 0.779, "Hartree–Fock": 0.781, "MP2": 0.779, "CCSD(T)": 0.779, "ZBL": 0.769, "Kr–C": 0.768, "Molière": 0.836}, "formulas'_errors_in_%_of_r²SCAN's_distance": {"ZBL": -1.3, "Kr–C": -1.4, "Molière": 7.3}, "of_the_methods_but_Hartree–Fock": {"spread_in_%_of_r²SCAN's_distance": 0.4, "against_ZBL": "all stop the atoms farther apart"}}, {"energy_eV": 1000, "distance_Å": {"r²SCAN": 0.535, "LDA": 0.534, "PBE0": 0.535, "ωB97M-V": 0.535, "Hartree–Fock": 0.536, "MP2": 0.535, "CCSD(T)": 0.535, "ZBL": 0.531, "Kr–C": 0.532, "Molière": 0.572}, "formulas'_errors_in_%_of_r²SCAN's_distance": {"ZBL": -0.7, "Kr–C": -0.6, "Molière": 6.8}, "of_the_methods_but_Hartree–Fock": {"spread_in_%_of_r²SCAN's_distance": 0.2, "against_ZBL": "all stop the atoms farther apart"}}, {"energy_eV": 3000, "distance_Å": {"r²SCAN": 0.3639, "LDA": 0.3633, "PBE0": 0.3638, "ωB97M-V": 0.3639, "Hartree–Fock": 0.3643, "MP2": 0.364, "CCSD(T)": 0.3641, "ZBL": 0.3586, "Kr–C": 0.3589, "Molière": 0.3702}, "formulas'_errors_in_%_of_r²SCAN's_distance": {"ZBL": -1.4, "Kr–C": -1.4, "Molière": 1.7}, "of_the_methods_but_Hartree–Fock": {"spread_in_%_of_r²SCAN's_distance": 0.2, "against_ZBL": "all stop the atoms farther apart"}}]}, "momentum_transfer_cross_section": {"about": "The classical scattering integral of 1 − cos θ over the impact area, at that energy in the centre-of-mass frame, by our own quadrature. A calculated curve counts only where it's positive, so the pair's attraction is left out. The nuclear stopping is the energy that the moving atom loses to one at rest, integrated over the impact area, and so is that area times half its loss in a head-on collision. It's for the elements' mean masses, and leaves out electronic stopping.", "values": [{"energy_eV": 100, "area_Å²": {"r²SCAN": 3.65, "LDA": 3.63, "PBE0": 3.66, "ωB97M-V": 3.67, "Hartree–Fock": 3.68, "MP2": 3.65, "CCSD(T)": 3.66, "ZBL": 3.94, "Kr–C": 3.89, "Molière": 4.46}, "formulas'_errors_in_%_of_r²SCAN's_area": {"ZBL": 7.9, "Kr–C": 6.6, "Molière": 22.1}, "nuclear_stopping": {"Si on Ag": {"energy_in_the_laboratory_eV": 126, "eV_Å²": {"r²SCAN": 151.0, "ZBL": 163.0}}, "Ag on Si": {"energy_in_the_laboratory_eV": 484, "eV_Å²": {"r²SCAN": 579.0, "ZBL": 625.0}}}}, {"energy_eV": 300, "area_Å²": {"r²SCAN": 2.29, "LDA": 2.28, "PBE0": 2.29, "ωB97M-V": 2.3, "Hartree–Fock": 2.31, "MP2": 2.3, "CCSD(T)": 2.3, "ZBL": 2.28, "Kr–C": 2.27, "Molière": 2.68}, "formulas'_errors_in_%_of_r²SCAN's_area": {"ZBL": -0.8, "Kr–C": -1.1, "Molière": 16.7}, "nuclear_stopping": {"Si on Ag": {"energy_in_the_laboratory_eV": 378, "eV_Å²": {"r²SCAN": 284.0, "ZBL": 282.0}}, "Ag on Si": {"energy_in_the_laboratory_eV": 1452, "eV_Å²": {"r²SCAN": 1090.0, "ZBL": 1080.0}}}}, {"energy_eV": 1000, "area_Å²": {"r²SCAN": 1.17, "LDA": 1.16, "PBE0": 1.16, "ωB97M-V": 1.17, "Hartree–Fock": 1.17, "MP2": 1.17, "CCSD(T)": 1.17, "ZBL": 1.14, "Kr–C": 1.14, "Molière": 1.34}, "formulas'_errors_in_%_of_r²SCAN's_area": {"ZBL": -2.5, "Kr–C": -2.4, "Molière": 15.0}, "nuclear_stopping": {"Si on Ag": {"energy_in_the_laboratory_eV": 1260, "eV_Å²": {"r²SCAN": 481.0, "ZBL": 470.0}}, "Ag on Si": {"energy_in_the_laboratory_eV": 4841, "eV_Å²": {"r²SCAN": 1850.0, "ZBL": 1800.0}}}}, {"energy_eV": 3000, "area_Å²": {"r²SCAN": 0.56, "LDA": 0.558, "PBE0": 0.56, "ωB97M-V": 0.56, "Hartree–Fock": 0.561, "MP2": 0.56, "CCSD(T)": 0.56, "ZBL": 0.545, "Kr–C": 0.547, "Molière": 0.609}, "formulas'_errors_in_%_of_r²SCAN's_area": {"ZBL": -2.7, "Kr–C": -2.3, "Molière": 8.8}, "nuclear_stopping": {"Si on Ag": {"energy_in_the_laboratory_eV": 3781, "eV_Å²": {"r²SCAN": 694.0, "ZBL": 675.0}}, "Ag on Si": {"energy_in_the_laboratory_eV": 14522, "eV_Å²": {"r²SCAN": 2670.0, "ZBL": 2590.0}}}}]}, "electronic_states": {"about": "In r²SCAN. The screening is the energy as a share of the bare nuclei's repulsion. The spin is the excess of electrons with one spin over those with the other, or 2S. Where S² is well over S(S + 1), the determinant mixes several spin states, and its spin needn't be the true ground state's. Other methods' spins are given where their lowest configuration's differs. A dipole is positive if the second atom's end is. The next configuration's energy is over the lowest's, and is given only where one that was run lies within 1 eV. It has to differ in its numbers of σ, π, δ or φ electrons, or of doubly filled orbitals.", "values": [{"distance_Å": 0.2, "screening": 0.247, "electrons": "24 σ, 28 π, 9 δ", "spin": 1, "S²": 0.75, "highest_filled_level_eV": -6.05, "dipole_D": -0.18, "starts_tried": 7}, {"distance_Å": 0.25, "screening": 0.189, "electrons": "24 σ, 28 π, 9 δ", "spin": 1, "S²": 0.75, "highest_filled_level_eV": -6.92, "dipole_D": -1.25, "starts_tried": 8}, {"distance_Å": 0.3, "screening": 0.15, "electrons": "25 σ, 28 π, 8 δ", "spin": 1, "S²": 0.75, "highest_filled_level_eV": -6.58, "dipole_D": -0.88, "next_configuration_eV": 0.11, "starts_tried": 9}, {"distance_Å": 0.35, "screening": 0.122, "electrons": "25 σ, 28 π, 8 δ", "spin": 1, "S²": 0.76, "highest_filled_level_eV": -6.62, "dipole_D": 0.13, "next_configuration_eV": 0.01, "starts_tried": 7}, {"distance_Å": 0.4, "screening": 0.0987, "electrons": "25 σ, 28 π, 8 δ", "spin": 1, "S²": 0.76, "highest_filled_level_eV": -6.35, "dipole_D": 0.04, "next_configuration_eV": 0.12, "starts_tried": 6}, {"distance_Å": 0.45, "screening": 0.0795, "electrons": "25 σ, 28 π, 8 δ", "spin": 1, "S²": 0.76, "highest_filled_level_eV": -6.68, "dipole_D": 0.34, "starts_tried": 6}, {"distance_Å": 0.5, "screening": 0.0647, "electrons": "25 σ, 28 π, 8 δ", "spin": 1, "S²": 0.76, "highest_filled_level_eV": -6.41, "dipole_D": 1.04, "starts_tried": 6}, {"distance_Å": 0.6, "screening": 0.0445, "electrons": "25 σ, 28 π, 8 δ", "spin": 1, "S²": 0.76, "highest_filled_level_eV": -6.31, "dipole_D": 2.26, "starts_tried": 7}, {"distance_Å": 0.7, "screening": 0.0318, "electrons": "25 σ, 28 π, 8 δ", "spin": 1, "S²": 0.76, "highest_filled_level_eV": -6.64, "dipole_D": 2.79, "starts_tried": 7}, {"distance_Å": 0.8, "screening": 0.023, "electrons": "26 σ, 27 π, 8 δ", "spin": 1, "S²": 1.03, "highest_filled_level_eV": -5.64, "dipole_D": 3.07, "spin_in_other_methods": {"MP2": 3}, "next_configuration_eV": 0.28, "starts_tried": 12}, {"distance_Å": 0.9, "screening": 0.0158, "electrons": "27 σ, 26 π, 8 δ", "spin": 3, "S²": 3.76, "highest_filled_level_eV": -5.45, "dipole_D": 0.42, "starts_tried": 13}, {"distance_Å": 1.0, "screening": 0.0107, "electrons": "27 σ, 26 π, 8 δ", "spin": 3, "S²": 3.76, "highest_filled_level_eV": -5.53, "dipole_D": 0.12, "starts_tried": 11}, {"distance_Å": 1.1, "screening": 0.00724, "electrons": "27 σ, 26 π, 8 δ", "spin": 3, "S²": 3.76, "highest_filled_level_eV": -5.32, "dipole_D": 0.21, "starts_tried": 11}, {"distance_Å": 1.2, "screening": 0.00492, "electrons": "27 σ, 26 π, 8 δ", "spin": 3, "S²": 3.76, "highest_filled_level_eV": -5.1, "dipole_D": 0.39, "next_configuration_eV": 0.73, "starts_tried": 12}, {"distance_Å": 1.3, "screening": 0.00333, "electrons": "27 σ, 26 π, 8 δ", "spin": 3, "S²": 3.76, "highest_filled_level_eV": -4.96, "dipole_D": 0.6, "spin_in_other_methods": {"LDA": 1}, "next_configuration_eV": 0.41, "starts_tried": 12}, {"distance_Å": 1.4, "screening": 0.00223, "electrons": "27 σ, 26 π, 8 δ", "spin": 3, "S²": 3.76, "highest_filled_level_eV": -4.87, "dipole_D": 0.84, "spin_in_other_methods": {"LDA": 1, "ωB97M-V": 1, "MP2": 1, "CCSD(T)": 1}, "next_configuration_eV": 0.18, "starts_tried": 13}, {"distance_Å": 1.5, "screening": 0.00144, "electrons": "27 σ, 26 π, 8 δ", "spin": 3, "S²": 3.76, "highest_filled_level_eV": -4.8, "dipole_D": 1.1, "spin_in_other_methods": {"LDA": 1, "PBE0": 1, "ωB97M-V": 1, "MP2": 1, "CCSD(T)": 1}, "next_configuration_eV": 0.0, "starts_tried": 14}, {"distance_Å": 1.6, "screening": 0.000856, "electrons": "28 σ, 25 π, 8 δ", "spin": 1, "S²": 0.76, "highest_filled_level_eV": -4.66, "dipole_D": 0.58, "spin_in_other_methods": {"Hartree–Fock": 3}, "next_configuration_eV": 0.14, "starts_tried": 13}, {"distance_Å": 1.8, "screening": 0.000117, "electrons": "28 σ, 25 π, 8 δ", "spin": 1, "S²": 0.76, "highest_filled_level_eV": -4.59, "dipole_D": 1.06, "spin_in_other_methods": {"Hartree–Fock": 3}, "next_configuration_eV": 0.33, "starts_tried": 13}, {"distance_Å": 2.0, "screening": -0.000265, "electrons": "28 σ, 25 π, 8 δ", "spin": 1, "S²": 0.76, "highest_filled_level_eV": -4.56, "dipole_D": 1.32, "spin_in_other_methods": {"Hartree–Fock": 3}, "next_configuration_eV": 0.45, "starts_tried": 12}, {"distance_Å": 2.2, "screening": -0.000443, "electrons": "28 σ, 25 π, 8 δ", "spin": 1, "S²": 0.76, "highest_filled_level_eV": -4.57, "dipole_D": 1.38, "spin_in_other_methods": {"Hartree–Fock": 3}, "next_configuration_eV": 0.51, "starts_tried": 12}]}, "convergence_with_the_basis": [{"distance_Å": 0.35, "r²SCAN_eV": {"double_zeta": 3342.3, "triple_zeta": 3308.2, "quadruple_zeta": 3305.0}, "triple_over_quadruple_in_%": 0.1}, {"distance_Å": 0.8, "r²SCAN_eV": {"double_zeta": 275.0, "triple_zeta": 271.9, "quadruple_zeta": 271.4}, "triple_over_quadruple_in_%": 0.2}, {"distance_Å": 1.3, "r²SCAN_eV": {"double_zeta": 24.79, "triple_zeta": 24.27, "quadruple_zeta": 24.2}, "triple_over_quadruple_in_%": 0.3}, {"distance_Å": 1.6, "r²SCAN_eV": {"double_zeta": 5.343, "triple_zeta": 5.071, "quadruple_zeta": 5.036}, "triple_over_quadruple_in_%": 0.7}], "against_VASP": {"about": "How close VASP's PAW files can come. These are other runs than those above: r²SCAN without spin and with Fermi smearing of 0.3 eV, for the pair and its atoms, so that both codes treat spin and occupations alike. The values are free energies. VASP had its PBE-made files, a cubic box of 11 Å and the stated cutoff. Its error is against PySCF with all electrons, and includes those of its frozen cores, its overlapping spheres, its cutoff and its box, and that of PySCF's basis. The box's reached 3.5% in tests with Cs, at 3 eV. VASP's error is given as a percentage only where the all-electron repulsion is over 3 eV. A null is a run that didn't converge or finish, as VASP's may not where its spheres overlap far.", "values": [{"distance_Å": 0.9, "all_electrons_eV": 166.9, "VASP_eV": {"Si and Ag at 400 eV": 76.02, "Si and Ag_pv at 400 eV": 98.18, "Si_sv_GW and Ag_sv_GW at 900 eV": 187.2}, "error_in_%": {"Si and Ag at 400 eV": -54.4, "Si and Ag_pv at 400 eV": -41.2, "Si_sv_GW and Ag_sv_GW at 900 eV": 12.2}}, {"distance_Å": 1.0, "all_electrons_eV": 101.8, "VASP_eV": {"Si and Ag at 400 eV": 54.89, "Si and Ag_pv at 400 eV": 68.43, "Si_sv_GW and Ag_sv_GW at 900 eV": 111.2}, "error_in_%": {"Si and Ag at 400 eV": -46.1, "Si and Ag_pv at 400 eV": -32.8, "Si_sv_GW and Ag_sv_GW at 900 eV": 9.2}}, {"distance_Å": 1.1, "all_electrons_eV": 62.71, "VASP_eV": {"Si and Ag at 400 eV": 40.23, "Si and Ag_pv at 400 eV": 48.13, "Si_sv_GW and Ag_sv_GW at 900 eV": 67.26}, "error_in_%": {"Si and Ag at 400 eV": -35.8, "Si and Ag_pv at 400 eV": -23.3, "Si_sv_GW and Ag_sv_GW at 900 eV": 7.3}}, {"distance_Å": 1.2, "all_electrons_eV": 38.95, "VASP_eV": {"Si and Ag at 400 eV": 29.31, "Si and Ag_pv at 400 eV": 33.56, "Si_sv_GW and Ag_sv_GW at 900 eV": 40.95}, "error_in_%": {"Si and Ag at 400 eV": -24.7, "Si and Ag_pv at 400 eV": -13.8, "Si_sv_GW and Ag_sv_GW at 900 eV": 5.2}}, {"distance_Å": 1.3, "all_electrons_eV": 24.19, "VASP_eV": {"Si and Ag at 400 eV": 20.7, "Si and Ag_pv at 400 eV": 22.75, "Si_sv_GW and Ag_sv_GW at 900 eV": 24.96}, "error_in_%": {"Si and Ag at 400 eV": -14.4, "Si and Ag_pv at 400 eV": -6.0, "Si_sv_GW and Ag_sv_GW at 900 eV": 3.1}}, {"distance_Å": 1.4, "all_electrons_eV": 14.81, "VASP_eV": {"Si and Ag at 400 eV": 13.85, "Si and Ag_pv at 400 eV": 14.73, "Si_sv_GW and Ag_sv_GW at 900 eV": 15.09}, "error_in_%": {"Si and Ag at 400 eV": -6.5, "Si and Ag_pv at 400 eV": -0.6, "Si_sv_GW and Ag_sv_GW at 900 eV": 1.9}}, {"distance_Å": 1.5, "all_electrons_eV": 8.702, "VASP_eV": {"Si and Ag at 400 eV": 8.586, "Si and Ag_pv at 400 eV": 8.911, "Si_sv_GW and Ag_sv_GW at 900 eV": 8.825}, "error_in_%": {"Si and Ag at 400 eV": -1.3, "Si and Ag_pv at 400 eV": 2.4, "Si_sv_GW and Ag_sv_GW at 900 eV": 1.4}}, {"distance_Å": 1.6, "all_electrons_eV": 4.675, "VASP_eV": {"Si and Ag at 400 eV": 4.749, "Si and Ag_pv at 400 eV": 4.847, "Si_sv_GW and Ag_sv_GW at 900 eV": 4.728}, "error_in_%": {"Si and Ag at 400 eV": 1.6, "Si and Ag_pv at 400 eV": 3.7, "Si_sv_GW and Ag_sv_GW at 900 eV": 1.1}}, {"distance_Å": 1.8, "all_electrons_eV": 0.251, "VASP_eV": {"Si and Ag at 400 eV": 0.278, "Si and Ag_pv at 400 eV": 0.285, "Si_sv_GW and Ag_sv_GW at 900 eV": 0.255}}, {"distance_Å": 2.0, "all_electrons_eV": -1.588, "VASP_eV": {"Si and Ag at 400 eV": -1.605, "Si and Ag_pv at 400 eV": -1.597, "Si_sv_GW and Ag_sv_GW at 900 eV": -1.594}}, {"distance_Å": 2.2, "all_electrons_eV": -2.21, "VASP_eV": {"Si and Ag at 400 eV": -2.232, "Si and Ag_pv at 400 eV": -2.221, "Si_sv_GW and Ag_sv_GW at 900 eV": -2.216}}]}, "notes_on_the_results": {"doubts": ["At 0.8 Å a coupled-cluster amplitude is over 0.25, so one determinant describes the pair poorly, and MP2 and CCSD(T) are less sure there."]}, "run_times": ["a free atom's levels in PySCF, in r²SCAN and then Hartree–Fock, to choose its frozen core, 2 runs (1 atoms): 2 to 4 s each on 16 vCPUs (AMD EPYC).", "all-electron runs of a free atom in PySCF: a search of its configurations in r²SCAN, and then LDA, PBE0, ωB97M-V, Hartree–Fock, MP2 and CCSD(T), 2 runs (1 atoms): 12 to 135 s each on 16 vCPUs (AMD EPYC).", "all-electron runs of the pair at each distance in PySCF: a search of its configurations in r²SCAN, and then LDA, PBE0, ωB97M-V, Hartree–Fock, MP2 and CCSD(T) (2 atoms): 2,403 s on 32 vCPUs (AMD EPYC).", "a search of the pair's configurations, in all-electron Hartree–Fock in PySCF (2 atoms): 308 s on 16 vCPUs (AMD EPYC).", "all-electron runs of a free atom in PySCF, from each high-spin filling of its s and d orbitals: r²SCAN, LDA, PBE0, ωB97M-V, Hartree–Fock, MP2 and CCSD(T) (1 atoms): 34 s on 16 vCPUs (AMD EPYC).", "all-electron r²SCAN single points without spin in PySCF, of the pair and its atoms (2 atoms): 64 s on 16 vCPUs (AMD EPYC)."]}